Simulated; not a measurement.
{"formula": "Ba2Mg16In", "space_group": "R3m", "property": "electric field gradients and quadrupole couplings", "method": {"name": "r²SCAN", "program": "dft", "known_error": "In our tests on 74 crystals, 83 quadrupole couplings of various elements lay typically 10% from the measured ones, and within 25% four times in five, though small ones can be far off."}, "notes": ["The gradients are for atoms at rest. Vzz is the tensor's principal value of largest size. A coupling is the size of eQVzz/h, for the isotope's tabulated quadrupole moment Q (Stone, IAEA, INDC(NDS)-0833, 2021). A site's number counts its element's sites in the structure's order.", "Spin–orbit coupling is left out, which can move the gradients at and beside In. In our tests it moved some heavy elements' by next to nothing, and Bi's in Bi₂Se₃ by over half."], "caution": "Some of these results are doubtful; see the notes after them.", "structure": {"cell": {"a": 10.581, "c": 15.53}, "sites": [["Ba", "3a", 0, 0, 0], ["Ba", "3a", 0, 0, 0.3282], ["Mg", "3a", 0, 0, 0.5725], ["Mg", "9b", 0.1666, 0.8334, 0.4975], ["Mg", "9b", 0.1672, 0.8328, 0.1521], ["Mg", "9b", 0.1665, 0.8335, 0.8424], ["Mg", "18c", 0, 0.2922, 0.6639], ["In", "3a", 0, 0, 0.7652]], "relaxed_in": "r²SCAN", "starting_structure": "a calculated one from the Alexandria database"}, "values": {"sites": {"Ba1": {"Vzz_1e21_V_per_m2": -0.99, "asymmetry": 0.0, "isotope": "137Ba", "quadrupole_coupling_size_MHz": 5.68, "highest_NQR_line_MHz": 2.84}, "Ba2": {"Vzz_1e21_V_per_m2": null}, "Mg1": {"Vzz_1e21_V_per_m2": -0.38, "asymmetry": 0.0, "isotope": "25Mg", "quadrupole_coupling_size_MHz": 1.83, "highest_NQR_line_MHz": 0.55}, "Mg2": {"Vzz_1e21_V_per_m2": -0.48, "asymmetry": 0.59, "isotope": "25Mg", "quadrupole_coupling_size_MHz": 2.3, "highest_NQR_line_MHz": 0.652}, "Mg3": {"Vzz_1e21_V_per_m2": -0.6, "asymmetry": 0.61, "isotope": "25Mg", "quadrupole_coupling_size_MHz": 2.89, "highest_NQR_line_MHz": 0.815}, "Mg4": {"Vzz_1e21_V_per_m2": -0.63, "asymmetry": 0.96, "isotope": "25Mg", "quadrupole_coupling_size_MHz": 3.06, "highest_NQR_line_MHz": 0.813}, "Mg5": {"Vzz_1e21_V_per_m2": 0.9, "asymmetry": 0.53, "isotope": "25Mg", "quadrupole_coupling_size_MHz": 4.31, "highest_NQR_line_MHz": 1.23}, "In": {"Vzz_1e21_V_per_m2": -5.18, "asymmetry": 0.0, "Vzz_axis": "along c (towards a neighbouring Mg)", "isotope": "115In", "quadrupole_coupling_size_MHz": 96.7, "highest_NQR_line_MHz": 16.1}}}, "ground_state": {"method": "r²SCAN", "program": "dft", "energy_above_hull_meV_per_atom": 7, "magnetic_order": "none"}, "notes_on_the_results": {"notes": ["In 10²¹ V/m², Vzz comes out as −0.15 (asymmetry 0.00) at Ba2. That isn't given as a value, since it changes much with the k-points.", "By Löwdin's projections, In's p orbital along the axis of Vzz holds 1.20 electrons, and the two across it 1.22 each on average. These counts move charge from anions to cations, so they compare only between sites with like neighbours, and to about 0.03 electron. In our tests an imbalance of under 0.2 electron followed the gradient poorly.", "At Ba1, Mg1, Mg2, Mg3, Mg4 and Mg5, a coarser mesh of k-points may change the gradient by up to a quarter, or by 0.04 × 10²¹ V/m² where it is small.", "Where the asymmetry is near 1, Vzz's sign and axis say little."]}, "run_times": {"this_property": ["r²SCAN single point with electric field gradients, 2 runs (19 atoms): 20 s (6×6×6 k-mesh) and 26 s (400 k-points) on 16 vCPUs (AMD EPYC).", "r²SCAN single point (19 atoms, 6×6×6 k-mesh): 27 s on 16 vCPUs (AMD EPYC).", "Together these used 19 vCPU-minutes."]}}